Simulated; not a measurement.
{"formula": "Rb3Cd2ZnF9", "space_group": "P-3m1", "property": "refractive index and optical absorption", "method": {"name": "r²SCAN by independent particles, moved to HSE06's gap, without excitons, local fields, phonons or spin–orbit coupling", "program": "dft", "known_error": "In our tests on 54 crystals with direct gaps over 1.2 eV, it missed the refractive index measured below the gap by 3% on average, while Abbe numbers were about a quarter too high, and absorption near the edge was often only half the measured."}, "notes": ["The onsets rest on HSE06's gap, which is too narrow in such halides, and leave out excitons, which lower a real edge and so take back part of that error. In our tests on five, that gap lay from 1.5 eV under the measured edge of absorption to 0.3 above it.", "Coordinates of k are in the reciprocal axes of the conventional cell.", "The remaining notes are on the crystal's structure and ground state.", "The gap of a halide in r²SCAN is typically 25 to 35% too narrow, by our tests."], "structure": {"cell": {"a": 6.085, "c": 7.467}, "sites": [["Rb", "1a", 0, 0, 0], ["Rb", "2d", "1/3", "2/3", 0.3326], ["Cd", "2d", "1/3", "2/3", 0.8213], ["Zn", "1b", 0, 0, 0.5], ["F", "3e", 0.5, 0, 0], ["F", "6i", 0.1584, 0.8416, 0.656]], "relaxed_in": "r²SCAN", "starting_structure": "a calculated one from the Alexandria database"}, "values": {"refractive_index_at_long_wavelengths": 1.51, "electronic_permittivity": 2.27, "refractive_index_at_589_nm": 1.51, "birefringence_at_long_wavelengths": 0.0, "birefringence_at_589_nm": 0.0, "abbe_number": 81, "onset_of_direct_absorption_at_1_per_μm_eV": 7.23, "onset_above_band_gap_eV": 1.71, "onset_of_direct_absorption_at_10_per_μm_eV": 7.56, "direct_absorption_at_589_nm_per_μm": 0, "efficiency_of_an_ideal_solar_cell_0.5_μm_thick_by_direct_absorption_percent": 0.0}, "ground_state": {"method": "r²SCAN", "program": "dft", "energy_above_hull_meV_per_atom": 1, "magnetic_order": "none"}, "notes_on_the_results": {"notes": ["Every transition is moved up by 1.49 eV, which makes the least direct gap 5.91 eV, as in HSE06. The band gap in HSE06 is 5.51 eV, and without phonons nothing is absorbed between the two.", "The transition across r²SCAN's least direct gap, at a point near k = (0.06, 0, 0.11), is forbidden or nearly so: its Kane energy 2|p|²/m is under 0.01 eV. The first transition at that point whose mean Kane energy is 1 eV or more lies 1.44 eV higher.", "Direct absorption that is under 1 per μm, but can still matter in a thick piece, begins at the least direct gap of 5.91 eV.", "Up to 13 eV, the mean ε₂, smoothed by 0.1 eV, has peaks of 1.4 at 8.6 eV, 1.1 at 10.0 eV, 1.2 at 11.1 eV and 1.6 at 12.6 eV."]}, "run_times": {"this_property": ["HSE06 single point with band energies (15 atoms, 18 k-points, bands at 3 k-points): 16 s on 16 vCPUs (AMD EPYC).", "r²SCAN single point with independent-particle optics (15 atoms, 100 k-points, 121 bands, k·p interpolation between the k-points): 2.2 min on 4 vCPUs (Intel Xeon).", "r²SCAN single point with independent-particle optics (15 atoms, 100 k-points, 1 k-point for the optics, 28 empty bands): 12 s on 4 vCPUs (AMD EPYC).", "Together these used 14 vCPU-minutes."]}}